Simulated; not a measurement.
{"formula": "Rb3Mg2Cl7", "space_group": "I4/mmm", "property": "band gap under pressure", "method": {"name": "r²SCAN+rVV10, from cells of slightly less and more volume with the shape and atoms relaxed, at 0 K", "program": "dft", "known_error": "In our tests of r²SCAN on nine mostly stiff crystals without moments, the gap's dE/d ln V was on average 1.0 eV from the measured one and its dE/dP 7 meV per GPa, though a soft crystal's error per GPa can be many times that."}, "notes": ["The remaining notes are on the crystal's structure and ground state.", "The gap of a halide in r²SCAN+rVV10 is typically 25 to 35% too narrow, by our tests."], "values": {"gap_slope_with_pressure_meV_per_GPa": 162, "gap_slope_with_log_volume_eV": -4.85, "least_direct_gap_slope_with_log_volume_eV": -4.96, "hydrostatic_bulk_modulus_GPa": 30.0}, "structure": {"cell": {"a": 4.964, "c": 25.958}, "sites": [["Rb", "2a", 0, 0, 0], ["Rb", "4e", 0, 0, 0.1826], ["Mg", "4e", 0, 0, 0.4026], ["Cl", "2b", 0, 0, 0.5], ["Cl", "4e", 0, 0, 0.3074], ["Cl", "8g", 0, 0.5, 0.0945]], "relaxed_in": "r²SCAN+rVV10", "starting_structure": "a calculated one, made by putting other elements into a structure from the Materials Project or the Crystallography Open Database and relaxing it with the learned potential PET-OMat"}, "ground_state": {"method": "r²SCAN+rVV10", "program": "dft", "energy_above_hull_meV_per_atom": 0, "band_gap_eV": 5.52, "magnetic_order": "none"}, "notes_on_the_results": {"notes": ["With 2% less and more volume (steps of 0.02 in ln V), and the shape and atoms relaxed, the pressure changes by +0.63 and −0.57 GPa, which is a bulk modulus of 30.0 GPa. Each 1% of volume changes a by 0.33% and c by 0.34%.", "The r²SCAN+rVV10 gap changes by +98 meV when squeezed and by −96 meV when stretched, so dE/d ln V is −4.85 eV and dE/dP is 161.5 meV per GPa.", "The least direct gap changes by +100 meV when squeezed and by −98 meV when stretched, so its dE/d ln V is −4.96 eV and its dE/dP is 165.0 meV per GPa."]}, "run_times": {"this_property": ["r²SCAN+rVV10 relaxation in a fixed cell, 5 runs (12 atoms, 128 k-points): from 5 s (1 step) to 26 s (4 steps) on 16 vCPUs, summing to 58 s.", "r²SCAN+rVV10 single point with band energies, 3 runs (12 atoms, 49 k-points): from 16 s (bands at 17 k-points) to 17 s (bands at 20 k-points) on 4 vCPUs (Intel Xeon), summing to 50 s.", "Together these used 19 vCPU-minutes."]}}